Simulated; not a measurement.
{"formula": "Li4RuO5", "space_group": "C2/c", "property": "band gap", "method": {"name": "HSE06, without phonons or spin–orbit coupling", "program": "dft", "known_error": "In our one test on a magnet of a 4d or 5d metal HSE06's gap was about 2 eV wider than the measured one, and in 44 magnetic insulators of 3d metals it missed by 0.7 eV on average."}, "notes": ["Whether the gap is direct is judged in the zone of the magnetic cell, which is twice as large as the crystal's primitive cell and folds its bands.", "Excitations within a partly filled d shell can absorb light far below this gap.", "The remaining notes are on the crystal's structure and ground state.", "r²SCAN can choose the wrong magnetic order, or give one to a crystal that really has none."], "caution": "The crystal's structure or ground state is in some doubt; see the notes after the results.", "values": {"band_gap_eV": 2.66, "gap_type": "indirect", "least_direct_gap_eV": 2.71}, "structure": {"cell": {"a": 8.869, "b": 5.852, "c": 7.861, "beta": 98.78}, "sites": [["Li", "8f", 0.1156, 0.1696, 0.4458], ["Li", "8f", 0.2002, 0.3355, 0.1522], ["Ru", "4e", 0, 0.6676, 0.25], ["O", "4e", 0, 0.3596, 0.25], ["O", "8f", 0.0912, 0.1774, 0.9345], ["O", "8f", 0.1892, 0.3339, 0.6556]], "relaxed_in": "r²SCAN", "starting_structure": "a calculated one from the Open Quantum Materials Database"}, "ground_state": {"method": "r²SCAN", "program": "dft", "energy_above_hull_meV_per_atom": 0, "band_gap_eV": 1.31, "magnetic_order": "antiferromagnetic"}, "notes_on_the_results": {"notes": ["The remaining notes are on the crystal's structure and ground state.", "The ground state leaves out spin–orbit coupling, which is strong on Ru, and can change or remove the moments, and with them the order and any gap."]}, "run_times": {"this_property": ["HSE06 single point with band energies (40 atoms, 18 k-points, bands at 9 k-points, spin-polarised): 2.2 min on 16 vCPUs (Intel Xeon)."]}}